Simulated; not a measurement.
{"formula": "CaPd3Au", "space_group": "Imma", "property": "relaxed structure and formation energy", "method": {"name": "r²SCAN", "program": "dft", "known_error": "On alloys and other crystals with few anions or none in our tests, it missed measured formation enthalpies by 0.05 eV per atom and volumes by 1.5% on average. Its competing phases and elements may have used any of our builds. Put on one zero, their energies agreed within 0.13 meV per atom in nine of ten, but about one magnetic run in fifty ended in another state."}, "notes": ["A learned potential took the relaxation's first steps, and DFT finished it. No distortion of lower symmetry was looked for, except any that an order of spins or orbitals brings, so the crystal may be unstable against one.", "The values with spin–orbit coupling rest on a further run, with no atom moved. All the others leave it out.", "The hull is built from a list of measured and predicted phases of these elements, in the same method. Most of those were relaxed by a learned potential and then loosely by DFT, which in a few left the potential's cell as it was.", "In our tests the cohesive energies of 22 transition metals missed by 0.4 eV per atom on average, and a compound carries its elements' errors in proportion.", "The states at the Fermi level are averaged over about 0.1 eV.", "A label such as Pd1 counts that element's sites, in the structure's order.", "The formation energy is relative to fcc Ca, fcc Pd (ferromagnetic in r²SCAN, unlike the real metal; the moments lower that metal by about 10 meV per Pd atom) and fcc Au.", "Our list of phases has no other structure of this formula, so none was compared."], "values": {"formation_energy_eV_per_atom": -0.465, "energy_above_hull_meV_per_atom": 52, "cohesive_energy_eV_per_atom": 4.03, "band_gap_eV": 0.0, "states_at_fermi_level_per_eV_per_atom": 0.44, "unenhanced_sommerfeld_coefficient_mJ_per_K2_per_mol_of_atoms": 1.03, "density_g_per_cm3": 9.89, "volume_Å3_per_atom": 18.68, "magnetic_order": "none", "formation_energy_with_spin_orbit_eV_per_atom": -0.463, "band_gap_with_spin_orbit_eV": 0.0, "states_at_fermi_level_with_spin_orbit_per_eV_per_atom": 0.45, "dimensions_of_bonding": 3, "is_polar": false, "nearest_neighbours_Å": {"Pd–Pd": 2.64, "Pd–Au": 2.7, "Ca–Pd": 2.79}, "neighbours": {"Ca": "7 Pd (1 at 2.79, 4 at 3.05 and 2 at 3.28 Å) and 4 Au at 3.23 Å", "Pd1": "2 Au at 2.70 Å, 6 Pd (4 at 2.73 and 2 at 2.78 Å) and 3 Ca (1 at 2.79 and 2 at 3.28 Å)", "Pd2": "5 Pd (2 at 2.64, 2 at 2.73 and 1 at 2.74 Å), 2 Au at 2.76 Å and 2 Ca at 3.05 Å", "Au": "6 Pd (2 at 2.70 and 4 at 2.76 Å) and 4 Ca at 3.23 Å"}, "shortest_distances_of_other_pairs_Å": {"Au–Au": 3.72, "Ca–Ca": 3.72}, "lowest_mixture_of_other_formulas": [{"formula": "CaPd3Au2", "space_group": "P6/mmm", "share_of_atoms": 0.6, "formation_energy_eV_per_atom": -0.481, "structure_is_from": "Alexandria"}, {"formula": "CaPd3", "space_group": "R-3m", "share_of_atoms": 0.4, "formation_energy_eV_per_atom": -0.571, "structure_is_by_analogy": true}], "energy_above_that_mixture_meV_per_atom": 52}, "structure": {"cell": {"a": 5.285, "b": 7.444, "c": 9.497}, "sites": [["Ca", "4e", 0, 0.25, 0.4993], ["Pd", "4e", 0, 0.25, 0.2053], ["Pd", "8g", 0.25, 0.5659, 0.25], ["Au", "4a", 0, 0, 0]], "relaxed_in": "r²SCAN", "before_relaxation": {"source": "a calculated one from the Alexandria database", "space_group": "Imma", "cell": {"a": 5.332, "b": 7.514, "c": 9.607}, "sites": [["Ca", "4e", 0, 0.25, 0.4997], ["Pd", "4e", 0, 0.25, 0.2059], ["Pd", "8g", 0.25, 0.5661, 0.25], ["Au", "4a", 0, 0, 0]]}}, "notes_on_the_results": {"notes": ["No lower state came from starting with parallel spins."]}, "run_times": {"relaxation_and_ground_state": ["The learned potential PET-MAD, first guess at the structure, which DFT may not use (10 atoms): 12 s on 4 vCPUs (AMD EPYC).", "r²SCAN single point, 5 runs (10 atoms): from 9 s (45 k-points, spin-polarised) to 28 s (576 k-points) on 4 vCPUs (Intel Xeon), summing to 79 s.", "r²SCAN relaxation (10 atoms, 240 k-points, 4 steps): 11 s on 16 vCPUs (AMD EPYC).", "r²SCAN single point with band energies (10 atoms, 288 k-points, bands at 228 k-points): 15 s on 16 vCPUs (AMD EPYC).", "r²SCAN single point with density of states (10 atoms, 128 k-points, 1,024-point k-mesh for the density of states): 10 s on 16 vCPUs (AMD EPYC).", "r²SCAN+SOC single point with density of states (10 atoms, 128 k-points, 1,024-point k-mesh for the density of states): 37 s on 16 vCPUs (Intel Xeon).", "Together these used 26 vCPU-minutes."]}}